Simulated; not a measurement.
{"formula": "Tl3MnCl6", "space_group": "P-1", "property": "magnetic ground state among collinear orders", "method": {"name": "r²SCAN+U+rVV10 (U = 1.7 eV on Mn)", "program": "dft", "known_error": "On oxides and halides with a U in our tests, it told rightly whether a magnet has a net moment or is an antiferromagnet in 158 of 184, missed measured ordered moments by 0.3 μB on average, and gave an order to 10 of 11 that really have none. Its competing phases and elements may have used any of our builds. Put on one zero, their energies agreed within 0.13 meV per atom in nine of ten, but about one magnetic run in fifty ended in another state."}, "notes": ["The moments are spins alone, and a site's is that within a sphere whose radius is about 0.4 of its atom's shortest bond.", "A label such as Mn1 counts that element's sites, in the structure's order.", "The values with spin–orbit coupling rest on a further run, with no atom moved and the spins started along c. All the others leave it out.", "In our tests on five chlorides and bromides, the gap in r²SCAN with a U was up to 1.5 eV too narrow."], "caution": "Some of these results are doubtful; see the notes after them.", "values": {"magnetic_order": "antiferromagnetic", "kind_of_order_is_decided_in_this_method": true, "net_moment_μB_per_formula_unit": 0.0, "site_moments_μB": {"Mn1": [4.37, -4.37], "Mn2": [4.38, -4.38]}, "with_spin_orbit": {"sizes_of_spin_moments_μB": {"Mn": 4.37}}, "without_it_on_the_same_k_points": {"sizes_of_spin_moments_μB": {"Mn": 4.37}}, "list_of_orders_from_another_structure_or_filling": [{"order": "parallel spins", "energy_meV_per_magnetic_atom": 0}, {"order": "the ground state's order (spins opposed in none of the Mn–Mn pairs at 7.02 Å and 1/4 at 7.28 Å)", "energy_meV_per_magnetic_atom": 29}, {"order": "spins opposed in all of the Mn–Mn pairs at 7.02 Å and half at 7.28 Å", "energy_meV_per_magnetic_atom": 32}, {"order": "spins opposed in none of the Mn–Mn pairs at 7.02 Å and half at 7.28 Å", "energy_meV_per_magnetic_atom": 38}]}, "structure": {"cell": {"a": 6.933, "b": 12.733, "c": 13.084, "alpha": 72.78, "beta": 88.66, "gamma": 88.82}, "sites": [["Tl", "1a", 0, 0, 0], ["Tl", "1e", 0.5, 0.5, 0], ["Tl", "1f", 0.5, 0, 0.5], ["Tl", "1g", 0, 0.5, 0.5], ["Tl", "2i", 0.0074, 0.1552, 0.596], ["Tl", "2i", 0.0362, 0.6708, 0.0787], ["Tl", "2i", 0.4646, 0.3987, 0.33], ["Tl", "2i", 0.4656, 0.9279, 0.8446], ["Mn", "2i", 0.0117, 0.7492, 0.746], ["Mn", "2i", 0.4764, 0.2623, 0.7435], ["Cl", "2i", 0.0847, 0.6404, 0.6079], ["Cl", "2i", 0.0953, 0.1349, 0.1454], ["Cl", "2i", 0.1512, 0.4137, 0.146], ["Cl", "2i", 0.1812, 0.1591, 0.8043], ["Cl", "2i", 0.1948, 0.917, 0.6114], ["Cl", "2i", 0.2065, 0.6286, 0.3334], ["Cl", "2i", 0.2855, 0.1574, 0.3774], ["Cl", "2i", 0.3059, 0.3849, 0.5696], ["Cl", "2i", 0.3178, 0.7008, 0.836], ["Cl", "2i", 0.3469, 0.8556, 0.1047], ["Cl", "2i", 0.3734, 0.3966, 0.8324], ["Cl", "2i", 0.4476, 0.8705, 0.3744]], "relaxed_in": "r²SCAN+U+rVV10 (U = 1.7 eV on Mn)", "starting_structure": "a calculated one from the Alexandria database"}, "ground_state": {"method": "r²SCAN+U+rVV10", "program": "dft", "energy_above_hull_meV_per_atom": 49}, "notes_on_the_results": {"notes": ["By their coarse meshes of k-points, the list's energies can be several meV off.", "The runs in the list of orders had another structure, spin state or filling of the orbitals than the ground state, so their energies don't measure the coupling of its spins.", "The crystal's relaxation began in space group P2_1/c with 20 atoms in the primitive cell, and didn't keep that symmetry.", "Spins are parallel out to 6.94 Å, and opposed in half of the Mn1–Mn2 pairs at 7.29 Å and in none at 7.33 Å. The spins form (001) layers 6.1 to 6.4 Å apart, two up and two down. With its spins parallel, the net moment is 5.00 μB per formula unit, which counts the spin outside the spheres too.", "This is the lowest state found from 12 collinear starts. The list's distances and energies, per Mn, are from rougher runs with fewer k-points, on the structure to which parallel spins first relaxed. With the two compared states relaxed and with the full k-points, this state lies 12.5 meV per Mn below parallel spins. The list leaves out further states, from +40 up.", "This order ends lower than in the list, after a relaxation that strains the crystal by up to 2.9% and shifts atoms by up to 0.52 Å.", "Parallel spins gain 56 meV per Mn by a distortion that changes the crystal's symmetry, to which an opposed order led, and the comparison allows for that.", "The electrons with a U may settle in several states, and this is the lowest that a search found in this cell.", "The ground state's band edges weren't searched for again with spin–orbit coupling, so its gap with that may be too wide."]}}